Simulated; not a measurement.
{"formula": "Tl2FeVF6", "space_group": "I4/mmm", "property": "band gap", "method": {"name": "HSE06, without phonons or spin–orbit coupling, but for the values that name the coupling", "program": "dft", "known_error": "In our tests on 44 magnetic insulators of 3d metals, HSE06 missed the measured gap, mostly an edge of absorption, by 0.7 eV on average, and was usually too wide."}, "notes": ["Whether the gap is direct is judged in the zone of the magnetic cell, which is twice as large as the crystal's primitive cell and folds its bands.", "HSE06 can hold up moments and open a false gap in a compound that is really a metal, as many with one d electron or a mixed valence are.", "That is with the moments along c, and is only an estimate, since a magnet's band edges may be other states in the two methods.", "The remaining notes are on the crystal's structure and ground state.", "r²SCAN+U can choose the wrong magnetic order, or give one to a crystal that really has none.", "With a U, an order of the d orbitals can distort a crystal far more than it really does."], "caution": "The crystal's structure or ground state is in some doubt; see the notes after the results.", "values": {"band_gap_eV": 2.37, "gap_type": "direct", "least_direct_gap_eV": 2.37, "band_gap_with_spin_orbit_eV": 2.18, "sizes_of_the_largest_moments_within_atomic_spheres_μB": {"Fe": 3.46, "V": 2.29}}, "structure": {"cell": {"a": 5.978, "c": 8.228}, "sites": [["Tl", "4d", 0, 0.5, 0.25], ["Fe", "2a", 0, 0, 0], ["V", "2b", 0, 0, 0.5], ["F", "4e", 0, 0, 0.2445], ["F", "8h", 0.252, 0.252, 0]], "relaxed_in": "r²SCAN+U (U = 2.5 eV on Fe and 1 eV on V)", "starting_structure": "a calculated one from the Alexandria database"}, "ground_state": {"method": "r²SCAN+U", "program": "dft", "energy_above_hull_meV_per_atom": 11, "band_gap_eV": 1.49, "band_gap_with_spin_orbit_eV": 1.3, "magnetic_order": "antiferromagnetic"}, "notes_on_the_results": {"notes": ["The gap with spin–orbit coupling is HSE06's, less the 0.19 eV that the coupling takes from the gap in r²SCAN+U on this structure.", "The remaining notes are on the crystal's structure and ground state.", "The crystal's relaxation began in space group Immm with 10 atoms in the primitive cell, and ended within 0.03 Å of the higher symmetry of space group I4/mmm.", "The lowest calculated mixture of competing phases rests on the fitted energy of Fe, with which that metal's compounds are usually off by 0.1 eV for each of its atoms, and seldom by over 0.3. Alloys and other metal-rich compounds of Fe are left out in r²SCAN+U, and one of them might lower the mixture."]}, "run_times": {"this_property": ["HSE06 single point with band energies (20 atoms, 30 k-points, bands at 4 k-points, spin-polarised): 2.3 min on 16 vCPUs (Intel Xeon)."]}}